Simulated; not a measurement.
{"material": "amorphous Zn₆₀Ga₄₀ oxide", "nominal_atomic_percent": {"Ga": 18.18, "O": 54.55, "Zn": 27.27}, "how_its_cells_were_made": "The learned potential PET-MAD-S 1.6 cooled 6 melts of about 99 atoms (starting temperature 2700 to 3100 K) at 60 to 68 K/ps, with its pressure corrected to DFT's, to 45% of their starting temperature, and then to 300 K in a few ps. VASP, in r²SCAN+rVV10 without spin, then relaxed each glass's atoms and volume at 0 K. Springs kept the hot anions from pairing. So fast a quench leaves more disorder than a real glass has, and the composition may really crystallise or unmix.", "cell": "Number 5 of 6. One cell's values scatter about the glass's.", "atoms_in_the_cell": {"Ga": 18, "O": 54, "Zn": 27}, "structure": {"method": "A learned potential's quench, last relaxed in r²SCAN+rVV10 by our DFT code.", "cubic_cell_side_angstrom": 10.615, "positions_angstrom": {"Ga": [[0.16, 1.65, 10.48], [6.68, 4.87, 8.74], [7.4, 4.88, 3.34], [4.96, 6.62, 3.15], [5.79, 3.3, 5.62], [6.83, 9.69, 0.77], [2.53, 1.47, 8.21], [7.57, 8.15, 3.98], [4.27, 0.47, 1.32], [6.51, 0.33, 3.86], [0.07, 2.35, 6.24], [4.83, 2.73, 9.93], [1.07, 6.52, 7.6], [9.83, 4.36, 9.03], [3.2, 8.32, 0.79], [0.49, 6.92, 10.44], [0.53, 9.63, 8.31], [10.56, 7.92, 2.82]], "O": [[10.11, 9.16, 1.53], [4.33, 1.53, 8.63], [1.45, 8.93, 3.52], [6.83, 6.64, 3.07], [7.18, 9.38, 2.51], [8.44, 5.5, 8.6], [2.22, 10.27, 8.21], [10.54, 6.1, 2.99], [9.11, 1.46, 5.85], [7.64, 7.11, 5.79], [5.29, 10.27, 10.61], [3.82, 7.39, 10.01], [1.93, 7.93, 6.54], [2.1, 5.27, 4.34], [1.83, 2.09, 6.62], [9.62, 3.12, 10.4], [7.42, 8.67, 9.92], [5.19, 8.93, 7.66], [0.24, 3.09, 4.5], [10.27, 0.21, 9.41], [5.78, 1.52, 5.18], [3.0, 2.53, 3.71], [4.27, 8.11, 2.29], [6.99, 3.82, 6.97], [9.8, 3.27, 7.58], [7.93, 0.65, 0.49], [8.59, 4.49, 4.68], [3.08, 10.13, 5.37], [2.74, 10.11, 0.96], [0.8, 5.35, 9.31], [4.21, 3.57, 6.41], [6.32, 6.02, 10.28], [10.28, 6.11, 6.43], [8.17, 3.96, 1.97], [0.29, 1.31, 1.71], [4.07, 5.35, 2.11], [7.43, 0.48, 7.91], [10.2, 9.54, 6.68], [1.68, 7.25, 1.16], [3.84, 4.29, 9.7], [6.59, 3.21, 9.69], [5.79, 4.15, 3.94], [4.49, 2.29, 1.08], [4.77, 0.17, 3.07], [9.57, 6.31, 0.5], [1.23, 4.12, 1.47], [0.47, 7.88, 8.87], [7.99, 1.25, 3.22], [2.35, 5.35, 7.04], [6.93, 9.58, 5.08], [1.69, 2.24, 9.67], [9.38, 8.43, 4.16], [5.57, 6.08, 7.76], [4.55, 7.3, 4.85]], "Zn": [[7.8, 2.63, 0.59], [4.37, 3.46, 2.7], [8.42, 10.38, 9.4], [5.59, 0.04, 8.5], [1.17, 9.4, 5.38], [5.88, 7.58, 6.36], [8.31, 5.32, 6.46], [4.51, 5.75, 0.26], [5.54, 7.66, 9.15], [1.13, 10.18, 1.96], [2.0, 4.05, 10.3], [2.9, 6.53, 5.52], [1.98, 5.67, 2.45], [4.01, 4.91, 7.78], [1.27, 2.65, 2.82], [3.39, 9.16, 7.09], [9.48, 7.81, 6.02], [3.62, 9.1, 3.82], [8.03, 6.88, 10.32], [2.57, 3.67, 5.41], [9.02, 0.04, 2.13], [3.87, 1.15, 4.77], [8.88, 2.6, 4.16], [0.06, 5.15, 4.69], [8.04, 2.26, 7.44], [8.29, 10.36, 6.22], [9.91, 4.72, 1.59]]}}, "density": {"method": "The volume that VASP's r²SCAN+rVV10 gave after the learned potential's quench.", "known_error": "It was 4% from the measured density (root mean square) in 45 oxide glasses and dense films.", "g_per_cm3": 5.39}, "thermal_conductivity": {"method": "Calculated by the harmonic theory of Allen and Feldman, in r²SCAN+rVV10 without spin, by our plane-wave PAW DFT code. That relaxed the cell's atoms again at its volume, to 0.003 eV/Å, and found its force constants by perturbation theory, at 500 eV and Γ. They were interpolated to 4×4×4 wavevectors, with the long-ranged forces of the Born charges. A mode's diffusivity sums its couplings to the others by the heat flux, and we gave that sum's delta function a Gaussian's standard deviation of 0.99 meV, which is four spacings of the lower half of the modes. The modes have Bose–Einstein statistics, and the structure is frozen at every temperature. Anharmonicity, the long free paths of sound waves, any electrons' heat and a film's interfaces are left out.", "known_error": "It usually reads low, and it failed its check on films. For about 55 bulk oxide glasses at room temperature, it gave a median 0.8 of the measured value, and 0.65 to 1.1 for eight in ten. About a quarter of those were measured as diffusivities, which we multiplied by our own heat capacities. For 19 oxide and nitride films the median was 0.8 too, but that range was 0.5 to 1.6, and it predicted the changes between one laboratory's films no better than assuming none. In–Zn and In–Ga–Zn oxides read 0.45 to 0.75, and no oxide of Hf or Zr could be checked. Other temperatures are nearly unchecked, and the cold values can be much lower still, as Si₃N₄'s was at 100 K.", "at_300_k_w_per_m_k": 0.792, "along_x_y_and_z_at_300_k_w_per_m_k": [0.795, 0.834, 0.748], "by_temperature_w_per_m_k": {"100 K": 0.475, "150 K": 0.609, "200 K": 0.695, "250 K": 0.753, "300 K": 0.792, "400 K": 0.84, "500 K": 0.866, "600 K": 0.882}}, "dielectric_response": {"method": "Perturbation theory in r²SCAN+rVV10 by our DFT code, on a shifted 2×2×2 mesh, with the ions' part from the harmonic modes at Γ. One soft mode can dominate that part in a cell.", "known_error": "These weren't themselves checked against measurements. In 356 oxide cells both constants were a median 2% above those of a method in VASP, whose static constant erred by about 25% against measured oxides. That one was 1.6 to 1.8 times too high for five of nine films with much La or Zr, and only 0.4 to 0.6 of the four highest measured constants, those of Nb₂O₅, SrTa₂O₆, LaLuO₃ and a bismuth borate.", "electronic_dielectric_constant": 3.85, "static_dielectric_constant": 11.3, "mean_born_charges_e": {"Ga": 2.85, "O": -2.0, "Zn": 2.1}}, "run_times": ["r²SCAN+rVV10 relaxation, perturbation theory with a field and Allen–Feldman sums in our DFT code (99 atoms): 636 s on 16 vCPUs (AMD EPYC)."]}